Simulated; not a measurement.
{"formula": "Ba5La3S8", "space_group": "R-3m", "property": "Bader charges", "method": {"name": "r²SCAN+rVV10, with Bader's analysis of the density", "program": "our DFT code", "known_error": "In our tests on over 100 crystals, our DFT code's and VASP's mean charges of an element differed by 0.01 e in the median, and by about 0.3 e at most, in perchlorates, where our DFT code's match a calculation with all the electrons."}, "notes": ["A Bader charge is not an oxidation state: in a salt it's usually smaller, and in an alloy it also counts how the atoms share the space.", "Our own script averages the atoms' charges, and gives any maximum of the density on a bond between two like atoms of a non-metal or metalloid to those atoms.", "Electrons between the atoms, as in an electride, count as an atom's unless the density has a maximum there."], "values": {"mean_charges_e": {"Ba": 1.33, "La": 1.76, "S": -1.49}, "mean_basin_volumes_Å3": {"Ba": 27.3, "La": 23.1, "S": 32.8}}, "structure": {"cell": {"a": 8.675, "c": 21.542}, "sites": [["Ba", "3a", 0, 0, 0], ["Ba", "3b", 0, 0, 0.5], ["Ba", "9d", 0.5, 0, 0.5], ["La", "9e", 0.5, 0, 0], ["S", "6c", 0, 0, 0.258], ["S", "18h", 0.1603, 0.8397, 0.5896]], "relaxed_in": "r²SCAN+rVV10", "starting_structure": "a calculated one from the Alexandria database"}, "ground_state": {"method": "r²SCAN+rVV10", "program": "our DFT code", "energy_above_hull_meV_per_atom": 33, "magnetic_order": "none"}, "run_times": {"this_property": ["Our DFT code, r²SCAN+rVV10 single point with Bader charges (16 atoms, 6×6×6 k-mesh): 18 s on 16 vCPUs (AMD EPYC)."]}}